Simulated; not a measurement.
{"formula": "RbPaOCl4", "space_group": "C2/m", "property": "refractive index and optical absorption", "method": {"name": "r²SCAN+rVV10 by independent particles, moved to HSE06's gap, without excitons, local fields, phonons or spin–orbit coupling", "program": "dft", "known_error": "In our tests on 54 crystals with direct gaps over 1.2 eV, it missed the refractive index measured below the gap by 3% on average, while Abbe numbers were about a quarter too high, and absorption near the edge was often only half the measured."}, "notes": ["If p, d or f levels of Pa form a band edge, spin–orbit coupling mixes them, which can brighten a weak or forbidden transition, though not one that parity forbids, and can shrink the spread between polarisations. r²SCAN+rVV10 misplaces the f levels of Pa, so the transitions from or to them are unreliable.", "The onsets share the error of HSE06's gap. In our three tests on gaps that end in an empty f level, HSE06 without spin–orbit coupling lay 0 to 1.1 eV above the measured optical gap.", "The remaining notes are on the crystal's structure and ground state.", "Few compounds of Pa have been made, so a missing competing phase is likelier than usual.", "Where empty 5f levels set the gap, that in r²SCAN+rVV10 can be far narrower than a hybrid functional's, and we haven't tested it against measurement.", "With spin–orbit coupling a gap in r²SCAN+rVV10 is usually too narrow, so it needn't be nearer the real one than the gap without."], "caution": "Some of these results are doubtful; see the notes after them.", "structure": {"cell": {"a": 12.089, "b": 4.167, "c": 7.931, "beta": 109.67}, "sites": [["Rb", "2a", 0, 0, 0], ["Pa", "2d", 0, 0.5, 0.5], ["O", "2c", 0, 0, 0.5], ["Cl", "4i", 0.3444, 0, 0.1784], ["Cl", "4i", 0.3503, 0, 0.6708]], "relaxed_in": "r²SCAN+rVV10", "starting_structure": "a guess, made by putting other elements into another crystal's structure, and relaxing or resizing it with learned potentials"}, "values": {"refractive_index_at_long_wavelengths": 1.8, "electronic_permittivity": 3.24, "refractive_index_at_589_nm": 1.84, "refractive_index_at_589_nm_by_polarisation": {"along b": 1.8, "perpendicular to the bc plane": 1.83, "along c": 1.88}, "birefringence_at_long_wavelengths": 0.066, "birefringence_at_589_nm": 0.078, "abbe_number": 31, "onset_of_direct_absorption_at_1_per_μm_eV": 4.7, "onset_above_band_gap_eV": 0.2, "onset_of_direct_absorption_at_10_per_μm_eV": 4.94, "direct_absorption_at_589_nm_per_μm": 0, "efficiency_of_an_ideal_solar_cell_0.5_μm_thick_by_direct_absorption_percent": 0.0}, "ground_state": {"method": "r²SCAN+rVV10", "program": "dft", "energy_above_hull_meV_per_atom": 0, "magnetic_order": "none"}, "notes_on_the_results": {"notes": ["Every transition is moved up by 1.42 eV, which makes the least direct gap 4.60 eV, as in HSE06. The band gap in HSE06 is 4.50 eV, and without phonons nothing is absorbed between the two.", "The transition across r²SCAN+rVV10's least direct gap, at Γ, is forbidden or nearly so: its Kane energy 2|p|²/m is under 0.01 eV. No transition at that point up to 3.0 eV higher has a mean Kane energy of 1 eV.", "Some polarisation reaches 1 per μm at 4.66 eV, and at 4.88 eV all of them do, a spread of 0.21 eV. The first polarisation lies nearly perpendicular to the bc plane and the last nearly perpendicular to the ab plane, 84° apart.", "Up to 12 eV, the mean ε₂, smoothed by 0.1 eV, has 6 peaks, of which the lowest in energy and the most prominent are 2.9 at 5.2 eV, 3.1 at 8.1 eV, 2.8 at 9.8 eV and 4.0 at 11.0 eV.", "Spin–orbit coupling, which is left out, narrows the least direct gap by 0.18 eV, and may move the onsets by as much.", "The remaining notes are on the crystal's structure and ground state.", "The crystal's strongest bonds, judged by their lengths, formed layers before its relaxation, and now form a three-dimensional network."]}, "run_times": {"this_property": ["HSE06 single point with band energies (7 atoms, 30 k-points, bands at 9 k-points): 53 s on 16 vCPUs (AMD EPYC).", "r²SCAN+rVV10 single point with independent-particle optics (7 atoms, 108 k-points, 75 bands, k·p interpolation between the k-points): 33 s on 4 vCPUs (AMD EPYC).", "r²SCAN+rVV10 single point with independent-particle optics (7 atoms, 108 k-points, 1 k-point for the optics, 28 empty bands): 24 s on 4 vCPUs (AMD EPYC).", "Together these used 18 vCPU-minutes."]}}